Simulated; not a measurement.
{"formula": "C2H8AuClN4S2", "space_group": "C2/c", "property": "Mössbauer parameters", "of": {"nucleus": "197Au"}, "method": {"name": "r²SCAN+rVV10", "program": "dft", "known_error": "Those of linear gold(I) were 11 to 38% too small, and those of square-planar gold(III) up to 1.9 mm/s off, most of all where the measured one is near zero."}, "notes": ["Spin–orbit coupling is left out, which can move the gradients at and beside Au. In our tests it moved some heavy elements' by next to nothing, and Bi's in Bi₂Se₃ by over half.", "The line was fitted to shifts from −1.47 to +2.45 mm/s, so one outside that range may be further off.", "The remaining notes are on the crystal's structure and ground state.", "In a crystal of molecules, the gap in r²SCAN+rVV10 was typically 35 to 45% narrower than by G₀W₀ in our tests.", "With spin–orbit coupling a gap in r²SCAN+rVV10 is usually too narrow, so it needn't be nearer the real one than the gap without."], "caution": "The crystal's structure or ground state is in some doubt; see the notes after the results.", "structure": {"cell": {"a": 8.445, "b": 15.812, "c": 6.573, "beta": 100.18}, "sites": [["Au", "4a", 0, 0, 0], ["C", "8f", 0.2518, 0.3618, 0.2778], ["N", "8f", 0.1766, 0.4304, 0.1943], ["N", "8f", 0.2059, 0.2867, 0.1987], ["H", "8f", 0.0984, 0.4248, 0.0575], ["H", "8f", 0.1138, 0.2817, 0.0772], ["H", "8f", 0.2071, 0.4883, 0.2525], ["H", "8f", 0.229, 0.2656, 0.7524], ["S", "8f", 0.0969, 0.1355, 0.5085], ["Cl", "4e", 0, 0.6331, 0.25]], "relaxed_in": "r²SCAN+rVV10", "starting_structure": "a measured one from the Crystallography Open Database"}, "values": {"sites": {"Au": {"isomer_shift_mm_per_s": null, "quadrupole_splitting_mm_per_s": -6.32, "Vzz_1e21_V_per_m2": -57.1, "asymmetry": 0.52, "Vzz_axis": "towards a neighbouring S"}}}, "ground_state": {"method": "r²SCAN+rVV10", "program": "dft", "energy_above_hull_meV_per_atom": 54, "magnetic_order": "none"}, "notes_on_the_results": {"notes": ["The parameters are for atoms at rest. Velocities are for the γ ray of 77.3 keV. The splitting has the sign of eQVzz, for the ground level's tabulated quadrupole moment Q of +547 mb (Stone, IAEA, INDC(NDS)-0833, 2021).", "At Au the isomer shift comes out as +3.00 mm/s.", "By Löwdin's projections in the DFT code, Au's d orbitals hold 9.68 electrons, and dxy + dx²−y² − (dxz + dyz)/2 − dz² is +0.25, with z along the axis of Vzz. These counts move charge from anions to cations, so they compare only between sites with like neighbours, and to about 0.03 electron. A positive imbalance makes Vzz more positive, but uneven p orbitals, which aren't counted, often outweigh it.", "The isomer shift is against a source in Pt, from the density at the nucleus by a straight line that is fitted to the measured shifts of 12 sites. It misses those by nearly a fifth of their range, so the shift isn't given as a value.", "The remaining notes are on the crystal's structure and ground state.", "Its cell's c ends 8% shorter than in the measured structure from which it began. The calculation leaves out thermal and zero-point expansion."]}, "run_times": {"this_property": ["r²SCAN+rVV10 single point with electric field gradients (36 atoms, 96 k-points): 45 s on 4 vCPUs (Intel Xeon).", "r²SCAN+rVV10 single point (36 atoms, 96 k-points): 16 s on 16 vCPUs (AMD EPYC).", "Together these used 7.3 vCPU-minutes."]}}